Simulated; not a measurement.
{"formula": "Ti3Ni2In3", "space_group": "P-62m", "property": "relaxed structure and formation energy", "method": {"name": "r²SCAN", "program": "dft", "known_error": "On magnetic metals in our tests, it missed measured formation enthalpies by 0.08 eV per atom and volumes by 2% on average. Its competing phases and elements may have used any of our builds. Put on one zero, their energies agreed within 0.13 meV per atom in nine of ten, but about one magnetic run in fifty ended in another state."}, "notes": ["A learned potential took the relaxation's first steps, and DFT finished it. No distortion of lower symmetry was looked for, except any that an order of spins or orbitals brings, so the crystal may be unstable against one.", "The hull is built from a list of measured and predicted phases of these elements, in the same method. Most of those were relaxed by a learned potential and then loosely by DFT, which in a few left the potential's cell as it was.", "In our tests the cohesive energies of 22 transition metals missed by 0.4 eV per atom on average, and a compound carries its elements' errors in proportion.", "The states at the Fermi level are averaged over about 0.1 eV.", "The formation energy is relative to ω-Ti (lower in r²SCAN than its usual form), ferromagnetic fcc Ni and tetragonal In.", "Our list of phases has no other structure of this formula, so none was compared."], "caution": "Some of these results are doubtful; see the notes after them.", "values": {"formation_energy_eV_per_atom": -0.325, "energy_above_hull_meV_per_atom": 47, "cohesive_energy_eV_per_atom": 4.14, "band_gap_eV": 0.0, "states_at_fermi_level_per_eV_per_atom": 0.65, "unenhanced_sommerfeld_coefficient_mJ_per_K2_per_mol_of_atoms": 1.53, "density_g_per_cm3": 7.52, "volume_Å3_per_atom": 16.72, "magnetic_order": "ferromagnetic", "kind_of_order_is_decided_in_this_method": false, "net_moment_μB_per_formula_unit": 1.95, "dimensions_of_bonding": 3, "is_polar": false, "nearest_neighbours_Å": {"Ti–Ni": 2.63, "Ni–In": 2.76}, "neighbours": {"Ti": "4 Ni at 2.63 Å, 6 In (2 at 2.87 and 4 at 3.00 Å) and 2 Ti at 3.04 Å", "Ni": "6 Ti at 2.63 Å, 3 In at 2.76 Å and 2 Ni at 3.04 Å", "In": "2 Ni at 2.76 Å, 6 Ti (2 at 2.87 and 4 at 3.00 Å) and 4 In (2 at 2.98 and 2 at 3.04 Å)"}, "lowest_mixture_of_other_formulas": [{"formula": "Ti2Ni2In", "space_group": "P4_2/mnm", "share_of_atoms": 0.625, "formation_energy_eV_per_atom": -0.444, "structure_is_from": "the Materials Project"}, {"formula": "Ti2In5", "space_group": "P4/mbm", "share_of_atoms": 0.292, "formation_energy_eV_per_atom": -0.251, "structure_is_from": "the Materials Project"}, {"formula": "TiIn", "space_group": "P4/mmm", "share_of_atoms": 0.083, "formation_energy_eV_per_atom": -0.263, "structure_is_from": "the Materials Project"}], "energy_above_that_mixture_meV_per_atom": 47}, "structure": {"cell": {"a": 7.125, "c": 3.041}, "sites": [["Ti", "3f", 0.4165, 0, 0], ["Ni", "2d", "1/3", "2/3", 0.5], ["In", "3g", 0.7584, 0, 0.5]], "relaxed_in": "r²SCAN", "before_relaxation": {"source": "a calculated one from the Alexandria database", "space_group": "P-62m", "cell": {"a": 7.131, "c": 3.108}, "sites": [["Ti", "3f", 0.4169, 0, 0], ["Ni", "2d", "1/3", "2/3", 0.5], ["In", "3g", 0.7583, 0, 0.5]]}}, "notes_on_the_results": {"notes": ["The magnetic order is undecided, since the lowest states are too close to rank with confidence. DFT often gives a metal weak moments that the real one lacks, so this one's may not be real."]}, "run_times": {"relaxation_and_ground_state": ["The learned potential PET-OMat, first guess at the structure, which DFT may not use (8 atoms): 9 s on 4 vCPUs (AMD EPYC).", "r²SCAN single point, 8 runs (8 atoms): from 10 s (300 k-points, light settings) to 45 s (784 k-points, spin-polarised) on 4 vCPUs (AMD EPYC), summing to 3.2 min.", "r²SCAN single point, 5 runs (spin-polarised): from 11 s (16 atoms, 150 k-points, light settings) to 21 s (8 atoms, 784 k-points) on 16 vCPUs (AMD EPYC), summing to 75 s.", "r²SCAN relaxation, 2 runs (8 atoms, spin-polarised): 17 s (324 k-points, 5 steps) and 83 s (784 k-points, 11 steps) on 16 vCPUs (AMD EPYC).", "r²SCAN single point with band energies (8 atoms, 784 k-points, bands at 156 k-points, spin-polarised): 30 s on 16 vCPUs (AMD EPYC).", "Together these used 68 vCPU-minutes."]}}